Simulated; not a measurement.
{"formula": "AgGaSeS", "space_group": "Cc", "property": "lattice thermal conductivity", "of": {"temperature_K": 600}, "method": {"name": "the phonons' Boltzmann equation with three-phonon, four-phonon and isotope scattering, and wave-like tunnelling between branches, on forces from r²SCAN", "program": "The DFT code, phono3py 4.13 and FourPhonon 1.3, with our own scripts for the force constants", "known_error": "In our tests near 300 K, some in PBEsol, crystals that were too anharmonic for this method or had imaginary modes came out at 0.3 to 4 times the measured value."}, "notes": ["Se and S are ordered here on sites with like surroundings, over which a real sample may mix them at random. The conductivity is the ordered model's. Scattering by disorder is left out, so the disordered alloy's may be several times lower, above all where it mixes unlike masses.", "Wavevectors q are in the reciprocal axes of the conventional cell.", "The remaining notes are on the crystal's structure and ground state.", "r²SCAN puts Cu's and Ag's filled d levels too high, so such a compound's gap is typically 0.6 to 1.1 eV too narrow, and can close."], "caution": "Some of these results are doubtful; see the notes after them.", "structure": {"cell": {"a": 8.315, "b": 8.338, "c": 6.71, "beta": 127.41}, "sites": [["Ag", "4a", 0, 0.1449, 0], ["Ga", "4a", 0.0147, 0.3787, 0.5024], ["Se", "4a", 0.1504, 0.1361, 0.746], ["S", "4a", 0.1206, 0.3995, 0.2571]], "relaxed_in": "r²SCAN", "starting_structure": "a calculated one from the Materials Project"}, "values": {"conductivity_W_per_m_K": null}, "ground_state": {"method": "r²SCAN", "program": "dft", "energy_above_hull_meV_per_atom": 3, "magnetic_order": "none"}, "notes_on_the_results": {"notes": ["The conductivity isn't settled, since in displacements as large as thermal motion's at 600 K the cubic forces are 30.1% of the harmonic ones, and we trust force constants of the lattice at rest only up to 30%. The fitted force constants give no imaginary phonon.", "Its phonons' widths are on average 10.4% of their frequencies, where we trust this perturbation theory only up to 8%. Without four-phonon scattering, whose calculated rates are unsure once they are so high, the mean width would be 6.2%. The solution itself came to 0.42 W/(m K), as a mean over directions. That and the figures below may be far off, and count as no values. In our tests, crystals that were too anharmonic mostly came out at 0.4 to 0.9 times their measured conductivities, but CuI at 4 times. The force constants were fitted to the forces in 178 randomly displaced supercells, with Born charges found by perturbation theory with r²SCAN.", "By direction, the solution came to 0.43 W/(m K) along a, 0.40 along b and 0.45 along c, and its principal values are 0.40, 0.41 and 0.45. The lowest lies along b.", "The heat capacity is 1.76 MJ/(m³ K). In displacements as large as classical thermal motion's, the cubic forces are 30% of the harmonic ones. The strongest bonds set that figure, which says little of a loosely held atom. Over all the modes, most of which carry little heat, the phonons' widths are on average 10.4% of their frequencies, and would be 6.2% without four-phonon scattering. Four-phonon collisions make 39% of the scattering of those that carry the heat.", "Half of the heat is carried by phonons below 32 cm⁻¹, and nine tenths below 148, in a spectrum that reaches 371 and whose widest gap runs from 262 to 298. Half is carried by free paths of over 2.4 nm, in modes that hold 1.1% of the heat capacity. Half is carried by phonons that are faster than 1.5 km/s, and half by those that live longer than 1.7 ps. These medians follow whichever modes still carry the heat, so more scattering can raise them.", "By frequency, in steps of 25 cm⁻¹ from zero, the shares of the heat are 39, 29, 9, 6, 4, 2, 3, 0, 2 and 1%, with 4% above 250. By branch, counted from the lowest at each wavevector, the first 6 carry 22, 26, 11, 6, 7 and 4%, and the other 18 together 25%.", "These are the 8 modes with the largest shares of the heat on this mesh of 1,458 wavevectors, each with its number of equivalent wavevectors, its frequency, speed and lifetime, and their joint share: branch 2 at q = (1/9, 0, 0), ×2, 9 cm⁻¹, 1.7 km/s, 42 ps, 3.0%; branch 2 at q = (1/9, 1/9, −1/9), ×4, 17 cm⁻¹, 2.3 km/s, 13 ps, 2.7%; branch 1 at q = (1/9, 1/9, 0), ×4, 12 cm⁻¹, 1.8 km/s, 18 ps, 2.4%; branch 2 at q = (1/9, 0, −1/9), ×2, 11 cm⁻¹, 1.9 km/s, 27 ps, 2.4%; branch 1 at q = (1/9, 0, −1/9), ×2, 9 cm⁻¹, 1.6 km/s, 32 ps, 2.0%; branch 2 at q = (0, 1/9, 0), ×2, 11 cm⁻¹, 2.3 km/s, 20 ps, 2.0%; branch 3 at q = (0, 1/9, 0), ×2, 19 cm⁻¹, 4.1 km/s, 5.5 ps, 1.7%; branch 2 at q = (0, 1/9, 1/9), ×4, 16 cm⁻¹, 2.1 km/s, 9.0 ps, 1.6%. The modes nearest Γ also stand for the longer waves that the mesh misses, so their shares, and those of the lowest frequencies, depend on the mesh. The four-phonon rates are sampled at random, so the lifetime and share of a mode that is scattered mostly that way can be far off.", "It would be 49% higher without four-phonon scattering, the same with one isotope of each element, and the same by relaxation times, which treat every collision as resisting the flow. Tunnelling between modes gives 42% of it, or 0.18 W/(m K), which is left out of the shares of the heat above. Our own correction for the longest sound waves, which phono3py's mesh samples poorly, gives 7% of the conductivity. In grains of 100 nm, whose walls scatter every phonon, it is 0.40 W/(m K), or 95% as much. Of the heat in those grains, tunnelling aside, half is carried below 37 cm⁻¹ and nine tenths below 159, and the lowest three branches carry 55%. With the bulk crystal's tunnelling, the conductivity within such a grain is 0.40 W/(m K) along a, 0.38 along b and 0.42 along c. Tunnelling isn't calculated again for the mean values without four-phonon scattering, with one isotope of each element and in grains, but is held at 0.18 W/(m K).", "By the fitted force constants, the lowest optical mode at Γ is 29 cm⁻¹, with 73% of its kinetic energy on Ag and 16% on Se; and the lowest mode of the waves that double the cell, at q = (1/2, 1/2, 1/2), is 28 cm⁻¹, with 60% of its kinetic energy on Ag, 25% on Se and 11% on Ga. Under 40 cm⁻¹ the fit can be off by tens of cm⁻¹, and can hide a weak instability.", "At 600 K its phonons are strongly damped. Heat then also shifts their frequencies, which is left out, and can change the value by a third or more.", "A separate calculation of its harmonic spectrum, by frozen waves, found no imaginary mode at its own wavevectors."]}, "run_times": {"this_property": ["Drawing of randomly displaced supercells: 1 s on 4 vCPUs (Intel Xeon).", "r²SCAN single point, 53 runs: from 7 s (40 atoms, 9 k-points) to 20 s (40 atoms, 12 k-points) on 16 vCPUs, summing to 11 min.", "r²SCAN single point, 129 runs: from 7 s (24 atoms, 9 k-points) to 97 s (40 atoms, 6 k-points) on 4 vCPUs, summing to 57 min.", "r²SCAN DFPT permittivity and Born charges with their ground state (8 atoms, 120 k-points, 420-point k-mesh for the density and further k-points of its own for the field's response): 4.8 min on 4 vCPUs (AMD EPYC).", "phono3py and FourPhonon, phonon Boltzmann transport with three-phonon scattering and randomly sampled four-phonon processes, after a fit of force constants to given forces (8 atoms, 1,458 three-phonon q-points): 7.3 min on 16 vCPUs (AMD EPYC).", "Together these used 9.0 vCPU-hours."]}}